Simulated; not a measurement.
{"formula": "LiNbO3", "space_group": "R3c", "property": "Pockels effect", "method": {"name": "r²SCAN perturbation theory for χ⁽²⁾, the Raman tensors, the Born charges and the vibrations at Γ, in a clamped cell at 0 K and at low optical frequency", "program": "The DFT code, with our own scripts for combining those by Veithen, Gonze and Ghosez's formula", "known_error": "In our tests on ten bulk crystals with gaps over 1.5 eV in r²SCAN, a main entry was typically 16% from the measured one and 0.6 to 1.3 times it, but three or four times off against films of AlN and GaN, and other entries were rougher."}, "notes": ["r is in Voigt's notation, with x along a and z along c. Symmetry gives the entries that aren't listed, and all change sign in the inverted crystal.", "Each largest value is over all polarisations of the light and directions of the field. The field's sense, which isn't given, is the one that makes r positive, and its parts' signs follow that.", "A field E changes the refractive index n by −n³rE/2.", "A direction in square brackets is a lattice vector's.", "The remaining notes are on the crystal's structure and ground state.", "In a wide-gap oxide of Ti, V, Nb, Ta, Mo or W, the gap in r²SCAN is typically 0 to 15% below the measured edge of absorption, by our tests."], "structure": {"cell": {"a": 5.138, "c": 13.885}, "sites": [["Li", "6a", 0, 0, 0], ["Nb", "6a", 0, 0, 0.218], ["O", "18b", 0.0448, 0.3436, 0.281]], "relaxed_in": "r²SCAN", "starting_structure": "a measured one from the Crystallography Open Database"}, "values": {"largest_r_pm_per_V": 27.1, "largest_n3r_pm_per_V": 285, "largest_n3r_over_the_permittivity_along_the_field_pm_per_V": 11.1, "of_the_largest_r": {"light_polarised": "along [1 −1 1]", "field": "at θ = 38° from z and φ = −30° from x", "electrons_part_pm_per_V": 3.23, "ions_part_pm_per_V": 23.8, "clamped_permittivity_along_the_field": 30.1, "vibrations_that_give_most": [{"frequency_cm-1": 252, "part_pm_per_V": 10.5, "kinetic_energy": "67% on O, 20% on Nb and 12% on Li"}, {"frequency_cm-1": 156, "part_pm_per_V": 5.45, "kinetic_energy": "70% on O and 27% on Nb"}, {"frequency_cm-1": 629, "part_pm_per_V": 3.32, "kinetic_energy": "97% on O"}]}, "of_the_largest_n3r_over_the_permittivity": {"light_polarised": "along c", "field": "along c", "refractive_index": 2.175, "r_pm_per_V": 26.2, "electrons_part_pm_per_V": 4.18, "ions_part_pm_per_V": 22.0, "clamped_permittivity_along_the_field": 24.2, "vibrations_that_give_most": [{"frequency_cm-1": 252, "part_pm_per_V": 16.8, "kinetic_energy": "67% on O, 20% on Nb and 12% on Li"}, {"frequency_cm-1": 629, "part_pm_per_V": 4.8, "kinetic_energy": "97% on O"}]}, "r_pm_per_V": {"r33": 26.2, "r51": 16.8, "r13": 9.07, "r22": 5.2}, "electrons_parts_pm_per_V": {"r33": 4.18, "r51": 1.14, "r13": 1.08, "r22": 0.12}, "ions_parts_pm_per_V": {"r33": 22.0, "r51": 15.7, "r13": 7.99, "r22": 5.07}, "refractive_indices_for_light_polarised": {"across c": 2.233, "along c": 2.175}}, "measured": ["Measured: refractive index 2.286 (single crystal, in the basal plane, n0).", "Measured: refractive index 2.23 (single crystal, at 530 nm, along c, 293 K).", "Measured: refractive index 2.31 (single crystal, at 577 nm, in the basal plane).", "Measured: refractive index 2.2 (at 550 nm, along c, 300 K).", "Measured: refractive index 2.2 (at 1500 nm, in the basal plane).", "Measured: refractive index 2.208 (trigonal, distorted ilmenite type, single crystal, at 600 nm, along c)."], "ground_state": {"method": "r²SCAN", "program": "dft", "energy_above_hull_meV_per_atom": 0, "magnetic_order": "none"}, "notes_on_the_results": {"notes": ["The electrons' response keeps r²SCAN's own gap, which is about 4.1 eV on its k-mesh, though a mesh can miss the band edges. The cell is clamped, as above its acoustic resonances, so the part that a piezoelectric strain adds is left out.", "The product n³r is largest for about the same light and field as r."]}, "run_times": {"this_property": ["r²SCAN DFPT Raman tensors and χ⁽²⁾ with their ground state (10 atoms, 3×3×3 k-mesh, 6×6×6 k-mesh for the field's response in a reduced basis): 1.9 min on 16 vCPUs (AMD EPYC).", "r²SCAN DFPT Γ-point phonons, permittivity and Born charges with their ground state (10 atoms, 108 k-points, 144-point k-mesh for the field's response in a reduced basis): 69 s on 16 vCPUs (AMD EPYC).", "Together these used 50 vCPU-minutes."]}}